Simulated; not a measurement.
{"formula": "Ba2PdPtO6", "space_group": "P-3m1", "property": "phonon spectrum", "method": {"name": "harmonic phonons by finite displacements in r²SCAN", "program": "Our DFT code for the forces and phonopy 4.13 for the interpolation, with our own scripts for the force constants and sums", "known_error": "In our tests of r²SCAN, 11 of 136 crystals with a measured structure had an imaginary mode, and in 7 crystals whose lowest mode was at 20i to 73i cm⁻¹, VASP's lay within 9 cm⁻¹ of it."}, "notes": ["The force constants are from frozen waves at 4 distinct wavevectors, on a superlattice that is at least 10 Å across.", "The LO–TO splitting is from Born charges and ε∞ found by perturbation theory in our DFT code with r²SCAN.", "The zone's boundary is listed only where a wave doubles the cell.", "The dispersion's lines are in the reciprocal axes of the conventional cell, and run from Γ up to the wave that doubles the primitive cell. A point with * is interpolated, which is least sure for the lowest branches, and can make a real mode imaginary. At ζ = 0 the longitudinal modes have their shift for that direction.", "A negative frequency is an imaginary one.", "The values leave out spin–orbit coupling.", "The remaining notes are on the crystal's structure and ground state.", "In our tests on compounds of Rh, Ir, Pd, Pt or Au with oxygen or a halogen, the gap in r²SCAN was typically 30 to 50% narrower than HSE06's, which may itself be too wide."], "caution": "Some of these results are doubtful; see the notes after them.", "structure": {"cell": {"a": 5.691, "c": 5.366}, "sites": [["Ba", "2d", "1/3", "2/3", 0.2423], ["Pd", "1a", 0, 0, 0], ["Pt", "1b", 0, 0, 0.5], ["O", "6i", 0.1537, 0.8463, 0.7517]], "relaxed_in": "r²SCAN", "starting_structure": "a calculated one from the Alexandria database"}, "values": {"has_imaginary_modes": true, "most_imaginary_frequency_cm-1": -54, "most_imaginary_at": "Γ", "highest_frequency_cm-1": 606, "optical_frequencies_at_gamma_cm-1": [-54, 51, 104, 104, 106, 106, 140, 171, 171, 291, 291, 315, 365, 388, 388, 406, 406, 455, 456, 456, 476, 530, 530, 541, 541, 593, 603], "frequencies_at_zone_boundary_cm-1": {"M": [-52, -13, 3, 64, 77, 90, 110, 115, 143, 176, 180, 187, 293, 332, 340, 361, 389, 407, 414, 419, 446, 454, 460, 471, 529, 541, 549, 556, 596, 604], "L": [16, 18, 60, 72, 98, 102, 107, 107, 124, 133, 195, 241, 261, 272, 347, 350, 385, 387, 436, 450, 457, 474, 499, 524, 529, 543, 546, 563, 563, 577], "A": [34, 39, 43, 43, 47, 47, 109, 109, 123, 123, 202, 237, 249, 252, 348, 348, 349, 349, 439, 439, 461, 461, 524, 524, 529, 543, 543, 560, 589, 598]}, "dispersion_cm-1": {"(ζ, 0, 0)": {"ζ = 0": [-54, 0, 0, 0, 51, 104, 104, 106, 140, 150, 171, 184, 291, 291, 315, 365, 388, 399, 406, 406, 455, 456, 456, 476, 530, 530, 541, 593, 600, 603], "ζ = 1/4*": [-52, -20, 38, 42, 73, 87, 98, 113, 149, 163, 174, 185, 291, 316, 325, 363, 388, 407, 407, 412, 449, 455, 460, 473, 529, 535, 542, 579, 595, 606], "ζ = 1/2": [-52, -13, 3, 64, 77, 90, 110, 115, 143, 176, 180, 187, 293, 332, 340, 361, 389, 407, 414, 419, 446, 454, 460, 471, 529, 541, 549, 556, 596, 604]}, "(ζ, ζ, 0)": {"ζ = 0": [-54, 0, 0, 0, 51, 104, 104, 106, 140, 150, 171, 184, 291, 291, 315, 365, 388, 399, 406, 406, 455, 456, 456, 476, 530, 530, 541, 593, 600, 603], "ζ = 1/3*": [-54, -14, -14, 69, 89, 89, 113, 113, 139, 182, 182, 184, 317, 317, 336, 361, 404, 404, 413, 413, 444, 458, 458, 469, 529, 529, 553, 583, 583, 595], "ζ = 1/2": [-52, -13, 3, 64, 77, 90, 110, 115, 143, 176, 180, 187, 293, 332, 340, 361, 389, 407, 414, 419, 446, 454, 460, 471, 529, 541, 549, 556, 596, 604]}, "(0, 0, ζ)": {"ζ = 0": [0, 0, 0, 51, 51, 104, 104, 106, 106, 140, 171, 171, 291, 291, 315, 368, 388, 388, 406, 406, 456, 456, 476, 530, 530, 541, 541, 573, 596, 603], "ζ = 1/4*": [-31, -31, 32, 46, 92, 92, 107, 107, 119, 146, 146, 176, 296, 313, 313, 322, 377, 377, 421, 421, 462, 462, 503, 526, 526, 542, 542, 569, 593, 600], "ζ = 7/24*": [-31, -31, 32, 44, 88, 88, 107, 107, 136, 140, 140, 187, 289, 309, 319, 319, 373, 373, 425, 425, 462, 462, 509, 525, 525, 542, 542, 568, 592, 600], "ζ = 1/2": [34, 39, 43, 43, 47, 47, 109, 109, 123, 123, 202, 237, 249, 252, 348, 348, 349, 349, 439, 439, 461, 461, 524, 524, 529, 543, 543, 560, 589, 598]}}, "density_of_states": {"bin_width_cm-1": 40, "percent_of_modes": [5, 6, 12, 6, 5, 1, 2, 5, 7, 6, 7, 10, 3, 12, 8, 1], "percent_imaginary": 3.4}, "mean_frequency_cm-1": null, "zero_point_energy_meV_per_atom": null, "vibrational_entropy_J_per_K_mol_atoms": null, "isochoric_heat_capacity_J_per_K_mol_atoms": null}, "ground_state": {"method": "r²SCAN", "program": "our DFT code", "energy_above_hull_meV_per_atom": 32, "magnetic_order": "none"}, "notes_on_the_results": {"notes": ["There are imaginary modes at 2 of the 4 wavevectors that were calculated. The lowest calculated mode is 54i cm⁻¹ at Γ. It has 59% of its kinetic energy on Ba, 19% on Pt, 11% on O and 11% on Pd, and moves the atoms mostly along c. Ba moves furthest. So the crystal would distort at 0 K, unless zero-point motion prevents it. Heat can make such a structure stable, which harmonic phonons can't show.", "The optical frequencies at Γ are without the shift of the longitudinal modes, which takes none above the highest.", "The sums over the modes don't count as values, since they need every mode to be real. With every imaginary mode, which is 3.4% of all, taken as a real one of the same size, the sums over the zone give a mean frequency of 312 cm⁻¹, a zero-point energy of 58.1 meV per atom, and at 298 K an entropy of 26.2 and a heat capacity of 19.9 J/(K·mol of atoms)."]}, "run_times": {"this_property": ["Our DFT code, r²SCAN single point (10 atoms, 6×6×6 k-mesh): 13 s on 4 vCPUs (AMD EPYC).", "Our DFT code, r²SCAN single point, 34 runs: from 7 s (10 atoms, 6×6×6 k-mesh) to 22 s (20 atoms, 108 k-points) on 16 vCPUs (AMD EPYC), summing to 9.0 min.", "Our DFT code, r²SCAN DFPT permittivity and Born charges with their ground state (10 atoms, 5×5×5 k-mesh, further k-points of its own for the field's response): 9 s on 16 vCPUs (AMD EPYC).", "phonopy, phonon spectrum and thermal properties from given force constants (10 atoms): 3 s on 4 vCPUs (AMD EPYC).", "phonopy, phonon density of states from given force constants (10 atoms): 2 s on 4 vCPUs (AMD EPYC).", "phonopy, phonon dispersion from given force constants (10 atoms): 2 s on 4 vCPUs (AMD EPYC).", "Together these used 2.5 vCPU-hours."]}}